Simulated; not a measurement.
{"material": "LaRu₂ on Si(111)", "family": "metallic compounds on silicon and germanium", "design": {"semiconductor": "Si", "face": "(111)", "contact": "LaRu2"}, "name": "LaRu₂ on Si(111)", "semiconductor": "Si", "semiconductor_face": "(111)", "contact": "LaRu2", "contact_structure": "relaxed from COD 1523459", "contact_space_group": "Fd-3m", "spin": "none, so any magnetic order is left out", "terminating_element": null, "segregated_element": null, "method": "Periodic cells of alternating semiconductor and contact, each with two interfaces and its own orientation of the contact, which takes the strain. The learned potential PET-MAD chose each cell's endings and arrangement. Our DFT code then relaxed all but the semiconductor's middle in r²SCAN (PAW, 480 eV). A barrier joins r²SCAN's Fermi level to the bulk's HSE06 band edges through the electrostatic potential in that middle, with spin–orbit coupling in the valence edge. It and the interface energy are means of the cell's two interfaces. The interface energy is against the bulk semiconductor and the strained contact, whose strain energy is the learned potential's, at the chemical potentials given, which are in the middle of any range that is left free, and against the pure element for any added atoms. That with no reservoir has each cell at the potentials that favour it least, of those that the two crystals allow. A relaxation has settled once its forces are under 0.12 eV/Å and the next step promises under 0.03 eV, or once they are under 0.35 eV/Å and two steps have gained under 0.03 eV.", "check_against_measurements": {"summary": "This method failed its comparison with measurements on such contacts. Against published barriers of 12 compound contacts on Si and Ge, half of them sputtered nitrides and most with one reading, it was 0.30 eV off (root mean square). The difference between two contacts was 0.36 eV off, which is worse than the 0.26 eV of predicting none, and had the right sign in only 7 of 18 pairs that differ by 0.2 eV or more. Three of the nitrides, including the worst miss, had an amorphous layer at the interface, which the calculation lacks, but it fails without them too. SiGe and interface energies are unchecked. So these values are this method's, and aren't known to be a real contact's.", "properties": {}}, "notes": ["every interface is clean and at 0 K; the search lets the outer 3 to 4 Å of each crystal mix, which for a reactive metal can take up most or all of the contact, as that may be only 11 Å thick", "the search is short and can miss the lowest arrangement, and the barriers have no image lowering or band bending", "the k-mesh is shifted to leave out the zone's centre, so states at a band's very edge aren't sampled; a negative barrier means that the Fermi level lies in the band, and its size is rough", "VASP supplied the band edges' small steps from the k-mesh to the true extrema, and the spin–orbit shift"], "caution": "Some of these results are doubtful; see the notes after them.", "electron_barrier_eV": 0.56, "hole_barrier_eV": 0.56, "hse06_band_gap_eV": 1.12, "interface_energy_J_per_m2": -1.56, "interface_energy_with_no_reservoir_J_per_m2": -1.52, "values_are": "means over the cells", "cells_without_a_result": 0, "barrier_standard_error_eV": 0.08, "barrier_standard_error_is": "from the 0.14 eV by which such a contact's cells usually scatter", "chemical_potentials_against_the_elements_eV": {"Si": 0.0, "La": -0.15, "Ru": -0.08}, "cells": [{"contact_face": "(111)", "contact_strains_percent": [6.3, 6.3], "area_angstrom2": 115.3, "formula": "La26Ru57Si142", "electron_barrier_eV": 0.63, "hole_barrier_eV": 0.49, "interface_energy_J_per_m2": -1.71, "rough_electron_barriers_at_the_semiconductors_upper_and_lower_faces_from_the_field_in_its_middle_eV": [0.69, 0.57], "depth_of_the_deepest_atom_whose_bonding_differs_from_the_bulks_angstrom": 3.9, "k_mesh": [4, 4, 1], "largest_force_eV_per_angstrom": 0.102, "relaxation_settled": true, "thickest_mixed_layer_angstrom": 2.8, "contact_atoms": 83, "contact_atoms_over_3.6_angstrom_from_the_semiconductors": 35, "structure_from_the_learned_potential": {"lattice_angstrom": [[11.539, 0.0, 0.0], [-5.77, 9.993, 0.0], [-1.511, 2.466, 37.378]], "species": ["La", "La", "La", "La", "Ru", "Ru", "Ru", "Ru", "La", "La", "La", "La", "Si", "Si", "Si", "Si", "Si", "Si", "Si", "Si", "Si", "Ru", "Ru", "Ru", "Ru", "Ru", "Ru", "Si", "Si", "Ru", "Si", "Si", "Si", "Si", "Si", "Si", "La", "Ru", "Ru", "Si", "Si", "Si", "Si", "Si", "Si", "Si", "Si", "Si", "Si", "Si", "Si", "Si", "Si", "Si", "Si", "Si", "Si", "Si", "Si", "Si", "Si", "Si", "Si", "Si", "Si", "Si", "Si", "Si", "Si", "Si", "Si", "Si", "Si", "Si", "Si", "Si", "Si", "Si", "Si", "Si", "Si", "Si", "Si", "Si", "Si", "Si", "Si", "Si", "Si", "Si", "Si", "Si", "Si", "Si", "Si", "Si", "Si", "Si", "Si", "Si", "Si", "Si", "Si", "Si", "Si", "Si", "Si", "Si", "Si", "Si", "Si", "Si", "Si", "Si", "Si", "Si", "Si", "Si", "Si", "Si", "Si", "Si", "Si", "Si", "Si", "Si", "Si", "Si", "Si", "Si", "Si", "Si", "Si", "Si", "Si", "Si", "Si", "Si", "Si", "Si", "Si", "Si", "Si", "Si", "Si", "Si", "Si", "Si", "Ru", "La", "Si", "Si", "Ru", "Si", "Si", "Si", "Si", "Ru", "Si", "Si", "Ru", "Si", "Ru", "Ru", "Ru", "Ru", "Ru", "Ru", "Ru", "Ru", "Si", "Si", "Si", "Si", "Si", "Si", "Si", "La", "La", "La", "Ru", "La", "Ru", "Ru", "Ru", "La", "La", "La", "La", "Ru", "Ru", "Ru", "Ru", "Ru", "Ru", "Ru", "Ru", "Ru", "Ru", "Ru", "Ru", "La", "La", "La", "La", "Ru", "Ru", "Ru", "Ru", "La", "La", "La", "La", "Ru", "Ru", "Ru", "Ru", "Ru", "Ru", "Ru", "Ru", "Ru", "Ru", "Ru", "Ru"], "cartesian_positions_angstrom": [[6.591, 8.35, -15.189], [3.895, 3.987, -15.008], [-1.558, 3.572, -14.784], [0.682, 9.052, -14.756], [-1.835, 7.238, -14.527], [7.157, 2.056, -14.366], [3.08, 7.546, -14.113], [0.959, 2.005, -13.819], [7.25, 5.164, -13.819], [3.86, 0.766, -13.812], [1.092, 5.679, -13.724], [9.687, 0.108, -13.41], [4.73, 6.483, -12.995], [-4.643, 9.884, -12.83], [5.836, 2.798, -12.635], [-2.989, 8.155, -12.594], [-1.704, 6.01, -12.5], [1.979, 3.328, -12.16], [8.202, 2.519, -12.108], [1.715, 8.243, -12.047], [-0.42, 2.593, -11.932], [-0.624, 8.039, -11.98], [4.131, 4.275, -11.965], [6.383, 7.736, -11.77], [6.611, 0.675, -11.733], [-2.082, 4.237, -11.048], [3.62, 7.232, -10.919], [5.52, 5.749, -10.715], [4.814, 2.206, -10.555], [6.664, 3.717, -10.564], [7.851, 6.036, -10.525], [2.432, 5.225, -10.531], [-0.321, 6.233, -10.484], [5.093, 9.186, -10.482], [-0.995, 9.748, -10.482], [2.645, 9.808, -10.364], [1.928, 0.975, -10.322], [0.568, 3.975, -10.241], [10.254, 1.426, -10.069], [-1.92, 3.475, -8.609], [3.818, 6.73, -8.478], [5.746, 3.312, -8.34], [1.9, 3.404, -8.265], [-3.855, 6.648, -8.24], [11.448, 0.066, -8.202], [-1.815, 9.91, -8.193], [-0.032, 6.635, -8.17], [1.945, 9.931, -8.133], [7.698, 4.403, -7.495], [3.858, 4.498, -7.518], [9.552, 1.238, -7.484], [5.725, 7.778, -7.494], [-0.056, 4.414, -7.44], [1.931, 7.712, -7.442], [5.805, 1.125, -7.442], [1.958, 1.122, -7.44], [-1.949, 7.726, -7.422], [7.693, 4.442, -5.104], [5.77, 7.773, -5.104], [9.616, 1.11, -5.104], [0.0, 4.442, -5.104], [-1.923, 7.773, -5.104], [1.923, 1.11, -5.104], [3.846, 4.442, -5.104], [1.923, 7.773, -5.104], [5.77, 1.11, -5.104], [-1.923, 5.552, -4.318], [-3.846, 8.883, -4.318], [0.0, 2.221, -4.318], [1.923, 5.552, -4.318], [0.0, 8.883, -4.318], [3.846, 2.221, -4.318], [5.77, 5.552, -4.318], [3.846, 8.883, -4.318], [7.693, 2.221, -4.318], [-1.923, 5.552, -1.963], [-3.846, 8.883, -1.963], [0.0, 2.221, -1.963], [1.923, 5.552, -1.963], [0.0, 8.883, -1.963], [3.846, 2.221, -1.963], [5.77, 5.552, -1.963], [3.846, 8.883, -1.963], [7.693, 2.221, -1.963], [0.0, 6.662, -1.178], [-1.923, 9.993, -1.178], [1.923, 3.331, -1.178], [3.846, 6.662, -1.178], [1.923, 9.993, -1.178], [5.77, 3.331, -1.178], [-3.846, 6.662, -1.178], [0.0, 0.0, -1.178], [-1.923, 3.331, -1.178], [0.0, 6.662, 1.178], [-1.923, 9.993, 1.178], [1.923, 3.331, 1.178], [3.846, 6.662, 1.178], [1.923, 9.993, 1.178], [5.77, 3.331, 1.178], [-3.846, 6.662, 1.178], [5.77, 9.993, 1.178], [-1.923, 3.331, 1.178], [1.923, 7.773, 1.963], [5.77, 1.11, 1.963], [3.846, 4.442, 1.963], [5.77, 7.773, 1.963], [9.616, 1.11, 1.963], [7.693, 4.442, 1.963], [-1.923, 7.773, 1.963], [1.923, 1.11, 1.963], [0.0, 4.442, 1.963], [1.923, 7.773, 4.318], [5.77, 1.11, 4.318], [3.846, 4.442, 4.318], [5.77, 7.773, 4.318], [9.616, 1.11, 4.318], [7.693, 4.442, 4.318], [-1.923, 7.773, 4.318], [1.923, 1.11, 4.318], [0.0, 4.442, 4.318], [3.846, 8.883, 5.104], [7.693, 2.221, 5.104], [5.77, 5.552, 5.104], [-3.846, 8.883, 5.104], [0.0, 2.221, 5.104], [-1.923, 5.552, 5.104], [0.0, 8.883, 5.104], [3.846, 2.221, 5.104], [1.923, 5.552, 5.104], [-1.849, 5.474, 7.388], [1.85, 5.494, 7.438], [3.865, 8.908, 7.475], [7.616, 2.136, 7.453], [5.836, 5.619, 7.485], [0.012, 2.16, 7.478], [-3.757, 8.871, 7.513], [-0.022, 8.912, 7.46], [3.772, 2.288, 7.495], [3.698, 6.674, 8.167], [5.75, 3.385, 8.183], [9.55, 3.222, 8.204], [0.005, 6.679, 8.223], [3.896, 0.098, 8.35], [-5.707, 9.94, 8.329], [-3.594, 6.632, 8.382], [1.915, 9.903, 8.414], [1.814, 3.352, 8.419], [8.694, 4.224, 10.18], [0.64, 8.462, 10.588], [5.709, 7.153, 10.243], [2.769, 7.356, 10.449], [6.881, 0.959, 10.48], [4.5, 0.781, 10.62], [5.871, 3.326, 10.52], [-0.528, 6.331, 10.508], [-1.814, 8.495, 10.616], [10.038, 2.151, 10.7], [-2.957, 6.47, 10.83], [11.453, 0.025, 10.768], [1.254, 3.675, 10.834], [3.162, 9.773, 11.183], [2.426, 1.606, 11.302], [3.712, 3.634, 11.465], [7.969, 2.671, 11.794], [-1.013, 4.338, 11.712], [1.515, 5.857, 11.811], [-3.637, 9.268, 11.97], [0.288, 1.791, 12.229], [6.141, 4.981, 12.369], [6.532, 0.339, 12.742], [1.909, 8.188, 12.687], [3.782, 5.739, 12.591], [5.306, 2.534, 12.915], [-4.081, 7.114, 12.862], [4.138, 0.252, 12.96], [8.522, 4.964, 12.85], [9.414, 1.19, 13.088], [-0.878, 7.39, 13.573], [4.886, 8.402, 13.715], [2.254, 3.216, 14.01], [2.317, 6.493, 14.534], [7.638, 2.863, 14.923], [4.781, 1.329, 14.989], [-0.789, 1.297, 15.091], [-3.633, 6.157, 14.948], [-0.737, 4.372, 14.945], [-3.7, 9.554, 15.055], [5.003, 4.825, 15.294], [1.697, 9.522, 15.437], [0.567, 6.958, 16.588], [3.417, 2.233, 16.812], [6.355, 7.163, 16.748], [9.356, 2.094, 17.043], [2.094, 4.744, 16.658], [-0.915, 9.429, 16.852], [7.974, 4.636, 17.116], [4.929, 9.387, 16.658], [3.646, 7.208, 16.544], [6.366, 2.091, 17.172], [-1.998, 7.039, 16.563], [0.917, 2.359, 16.686], [5.094, 4.648, 18.477], [2.263, 9.583, 18.589], [-0.614, 4.72, 18.349], [-3.484, 9.584, 18.296], [-0.59, 8.007, 18.96], [2.216, 3.002, 19.074], [5.199, 7.952, 18.97], [8.116, 2.969, 19.098], [2.259, 6.286, 19.208], [5.112, 1.288, 19.414], [8.058, 6.268, 19.317], [10.972, 1.297, 19.112], [-2.072, 8.587, 20.907], [0.706, 3.826, 20.943], [3.666, 8.637, 21.113], [6.781, 3.735, 21.049], [-0.536, 6.204, 21.038], [2.232, 1.293, 20.89], [5.215, 6.219, 20.94], [7.925, 1.261, 21.047], [0.817, 8.826, 20.918], [3.794, 3.934, 20.952], [6.766, 8.639, 20.8], [9.701, 3.659, 21.01]]}, "structure_relaxed_in_r2scan": {"lattice_angstrom": [[11.539, 0.0, 0.0], [-5.77, 9.993, 0.0], [-1.47, 2.27, 37.387]], "species": ["La", "La", "La", "La", "Ru", "Ru", "Ru", "Ru", "La", "La", "La", "La", "Si", "Si", "Si", "Si", "Si", "Si", "Si", "Si", "Si", "Ru", "Ru", "Ru", "Ru", "Ru", "Ru", "Si", "Si", "Ru", "Si", "Si", "Si", "Si", "Si", "Si", "La", "Ru", "Ru", "Si", "Si", "Si", "Si", "Si", "Si", "Si", "Si", "Si", "Si", "Si", "Si", "Si", "Si", "Si", "Si", "Si", "Si", "Si", "Si", "Si", "Si", "Si", "Si", "Si", "Si", "Si", "Si", "Si", "Si", "Si", "Si", "Si", "Si", "Si", "Si", "Si", "Si", "Si", "Si", "Si", "Si", "Si", "Si", "Si", "Si", "Si", "Si", "Si", "Si", "Si", "Si", "Si", "Si", "Si", "Si", "Si", "Si", "Si", "Si", "Si", "Si", "Si", "Si", "Si", "Si", "Si", "Si", "Si", "Si", "Si", "Si", "Si", "Si", "Si", "Si", "Si", "Si", "Si", "Si", "Si", "Si", "Si", "Si", "Si", "Si", "Si", "Si", "Si", "Si", "Si", "Si", "Si", "Si", "Si", "Si", "Si", "Si", "Si", "Si", "Si", "Si", "Si", "Si", "Si", "Si", "Si", "Si", "Si", "Ru", "La", "Si", "Si", "Ru", "Si", "Si", "Si", "Si", "Ru", "Si", "Si", "Ru", "Si", "Ru", "Ru", "Ru", "Ru", "Ru", "Ru", "Ru", "Ru", "Si", "Si", "Si", "Si", "Si", "Si", "Si", "La", "La", "La", "Ru", "La", "Ru", "Ru", "Ru", "La", "La", "La", "La", "Ru", "Ru", "Ru", "Ru", "Ru", "Ru", "Ru", "Ru", "Ru", "Ru", "Ru", "Ru", "La", "La", "La", "La", "Ru", "Ru", "Ru", "Ru", "La", "La", "La", "La", "Ru", "Ru", "Ru", "Ru", "Ru", "Ru", "Ru", "Ru", "Ru", "Ru", "Ru", "Ru"], "cartesian_positions_angstrom": [[6.716, 8.319, -15.126], [3.894, 3.95, -15.028], [-1.564, 3.539, -14.806], [0.657, 9.119, -14.709], [-1.862, 7.264, -14.405], [7.355, 1.972, -14.259], [3.086, 7.434, -14.078], [0.904, 1.921, -13.879], [7.263, 5.081, -13.824], [3.759, 0.758, -13.794], [0.98, 5.674, -13.868], [9.72, -0.012, -13.555], [4.802, 6.439, -12.987], [-4.695, 9.836, -12.732], [5.883, 2.694, -12.659], [-2.986, 8.205, -12.457], [-1.77, 6.009, -12.445], [1.947, 3.309, -12.264], [8.326, 2.317, -11.95], [1.75, 8.176, -12.046], [-0.439, 2.548, -11.995], [-0.579, 7.989, -11.949], [4.126, 4.188, -11.986], [6.38, 7.678, -11.672], [6.596, 0.548, -11.723], [-2.071, 4.223, -11.01], [3.635, 7.158, -10.92], [5.519, 5.649, -10.735], [4.797, 2.142, -10.652], [6.691, 3.643, -10.569], [7.84, 5.976, -10.497], [2.388, 5.202, -10.619], [-0.314, 6.171, -10.486], [5.072, 9.21, -10.515], [-1.18, 9.757, -10.586], [2.628, 9.734, -10.383], [1.922, 1.037, -10.323], [0.56, 3.921, -10.275], [10.12, 1.477, -10.166], [-1.929, 3.466, -8.578], [3.809, 6.707, -8.462], [5.783, 3.342, -8.343], [1.894, 3.415, -8.284], [-3.845, 6.649, -8.228], [11.431, 0.042, -8.214], [-1.837, 9.927, -8.23], [-0.042, 6.638, -8.181], [1.953, 9.922, -8.146], [7.713, 4.413, -7.464], [3.865, 4.482, -7.52], [9.556, 1.235, -7.478], [5.714, 7.752, -7.492], [-0.062, 4.416, -7.442], [1.927, 7.704, -7.442], [5.802, 1.132, -7.476], [1.944, 1.128, -7.44], [-1.949, 7.751, -7.425], [7.693, 4.442, -5.104], [5.77, 7.773, -5.104], [9.616, 1.11, -5.104], [0.0, 4.442, -5.104], [-1.923, 7.773, -5.104], [1.923, 1.11, -5.104], [3.846, 4.442, -5.104], [1.923, 7.773, -5.104], [5.77, 1.11, -5.104], [-1.923, 5.552, -4.318], [-3.846, 8.883, -4.318], [0.0, 2.221, -4.318], [1.923, 5.552, -4.318], [0.0, 8.883, -4.318], [3.846, 2.221, -4.318], [5.77, 5.552, -4.318], [3.846, 8.883, -4.318], [7.693, 2.221, -4.318], [-1.923, 5.552, -1.963], [-3.846, 8.883, -1.963], [0.0, 2.221, -1.963], [1.923, 5.552, -1.963], [0.0, 8.883, -1.963], [3.846, 2.221, -1.963], [5.77, 5.552, -1.963], [3.846, 8.883, -1.963], [7.693, 2.221, -1.963], [0.0, 6.662, -1.178], [-1.923, 9.993, -1.178], [1.923, 3.331, -1.178], [3.846, 6.662, -1.178], [1.923, 9.993, -1.178], [5.77, 3.331, -1.178], [-3.846, 6.662, -1.178], [0.0, 0.0, -1.178], [-1.923, 3.331, -1.178], [0.0, 6.662, 1.178], [-1.923, 9.993, 1.178], [1.923, 3.331, 1.178], [3.846, 6.662, 1.178], [1.923, 9.993, 1.178], [5.77, 3.331, 1.178], [-3.846, 6.662, 1.178], [5.77, 9.993, 1.178], [-1.923, 3.331, 1.178], [1.923, 7.773, 1.963], [5.77, 1.11, 1.963], [3.846, 4.442, 1.963], [5.77, 7.773, 1.963], [9.616, 1.11, 1.963], [7.693, 4.442, 1.963], [-1.923, 7.773, 1.963], [1.923, 1.11, 1.963], [0.0, 4.442, 1.963], [1.923, 7.773, 4.318], [5.77, 1.11, 4.318], [3.846, 4.442, 4.318], [5.77, 7.773, 4.318], [9.616, 1.11, 4.318], [7.693, 4.442, 4.318], [-1.923, 7.773, 4.318], [1.923, 1.11, 4.318], [0.0, 4.442, 4.318], [3.846, 8.883, 5.104], [7.693, 2.221, 5.104], [5.77, 5.552, 5.104], [-3.846, 8.883, 5.104], [0.0, 2.221, 5.104], [-1.923, 5.552, 5.104], [0.0, 8.883, 5.104], [3.846, 2.221, 5.104], [1.923, 5.552, 5.104], [-1.82, 5.586, 7.44], [1.825, 5.473, 7.459], [3.898, 8.904, 7.441], [7.636, 2.203, 7.417], [5.837, 5.589, 7.492], [-0.016, 2.106, 7.483], [-3.736, 8.839, 7.516], [0.009, 8.972, 7.438], [3.753, 2.26, 7.492], [3.716, 6.662, 8.086], [5.72, 3.351, 8.218], [9.576, 3.311, 8.058], [0.089, 6.792, 8.346], [3.895, 0.084, 8.362], [-5.682, 9.876, 8.354], [-3.637, 6.614, 8.472], [1.982, 9.972, 8.3], [1.787, 3.287, 8.419], [8.834, 3.853, 10.173], [0.487, 8.008, 10.629], [5.574, 6.591, 10.455], [2.688, 7.162, 10.307], [6.76, 0.639, 10.447], [4.449, 0.387, 10.7], [5.841, 3.015, 10.564], [-0.599, 5.974, 10.721], [-1.926, 8.132, 10.729], [10.011, 1.712, 10.925], [-3.004, 6.082, 10.902], [11.423, -0.33, 10.75], [1.312, 3.365, 10.863], [3.035, 9.498, 11.004], [2.385, 1.244, 11.376], [3.699, 3.264, 11.551], [7.903, 2.351, 11.773], [-0.989, 3.951, 11.81], [1.685, 5.562, 11.735], [-3.718, 8.901, 12.071], [0.259, 1.419, 12.335], [6.153, 4.62, 12.491], [6.545, -0.034, 12.728], [1.949, 7.833, 12.685], [3.757, 5.283, 12.822], [5.285, 2.117, 12.954], [-4.081, 6.757, 12.995], [4.11, -0.133, 13.048], [8.557, 4.576, 12.959], [9.122, 0.616, 13.074], [-0.865, 6.993, 13.716], [4.873, 8.034, 13.994], [2.29, 2.768, 14.198], [2.35, 6.141, 14.604], [7.685, 2.422, 14.966], [4.806, 0.959, 15.039], [-0.847, 0.964, 14.837], [-3.582, 5.705, 15.026], [-0.667, 3.898, 15.149], [-3.663, 9.171, 15.186], [5.105, 4.476, 15.388], [1.704, 9.098, 15.502], [0.612, 6.62, 16.662], [3.55, 1.97, 16.957], [6.433, 6.867, 16.929], [9.514, 1.736, 17.07], [2.285, 4.349, 16.714], [-0.785, 9.108, 17.028], [8.114, 4.285, 17.177], [5.019, 9.225, 16.7], [3.827, 6.94, 16.677], [6.411, 1.683, 17.227], [-1.9, 6.66, 16.659], [0.884, 1.824, 16.817], [5.25, 4.33, 18.51], [2.356, 9.319, 18.564], [-0.461, 4.294, 18.384], [-3.385, 9.309, 18.303], [-0.493, 7.678, 19.112], [2.325, 2.694, 19.119], [5.318, 7.579, 19.137], [8.187, 2.637, 19.106], [2.391, 5.991, 19.182], [5.168, 1.013, 19.54], [8.252, 5.97, 19.375], [11.073, 0.888, 19.2], [-2.056, 8.468, 20.856], [0.778, 3.572, 20.941], [3.756, 8.419, 21.08], [6.888, 3.522, 21.041], [-0.39, 5.894, 20.98], [2.355, 1.037, 20.951], [5.318, 5.865, 20.916], [8.031, 0.94, 21.003], [0.941, 8.579, 20.932], [3.812, 3.74, 21.008], [6.903, 8.4, 20.858], [9.773, 3.35, 21.076]]}}, {"contact_face": "(111)", "contact_strains_percent": [-6.2, -6.2], "area_angstrom2": 89.7, "formula": "La26Ru50Si112", "electron_barrier_eV": 0.51, "hole_barrier_eV": 0.61, "interface_energy_J_per_m2": -1.53, "rough_electron_barriers_at_the_semiconductors_upper_and_lower_faces_from_the_field_in_its_middle_eV": [0.69, 0.33], "k_mesh": [4, 4, 1], "largest_force_eV_per_angstrom": 0.102, "relaxation_settled": true, "thickest_mixed_layer_angstrom": 2.6, "contact_atoms": 76, "contact_atoms_over_3.6_angstrom_from_the_semiconductors": 37, "structure_from_the_learned_potential": {"lattice_angstrom": [[-1.923, 9.993, 0.0], [-7.693, -6.662, 0.0], [-2.823, -7.46, 40.071]], "species": ["La", "La", "La", "La", "Ru", "Ru", "Ru", "Ru", "La", "La", "La", "La", "Si", "Si", "Si", "Si", "Si", "Ru", "Ru", "Ru", "Ru", "Ru", "Ru", "Si", "Si", "Si", "Si", "Ru", "La", "Si", "Si", "Si", "Si", "Si", "Si", "Si", "Si", "Si", "Si", "Si", "Si", "Si", "Si", "Si", "Si", "Si", "Si", "Si", "Si", "Si", "Si", "Si", "Si", "Si", "Si", "Si", "Si", "Si", "Si", "Si", "Si", "Si", "Si", "Si", "Si", "Si", "Si", "Si", "Si", "Si", "Si", "Si", "Si", "Si", "Si", "Si", "Si", "Si", "Si", "Si", "Si", "Si", "Si", "Si", "Si", "Si", "Si", "Si", "Si", "Si", "Si", "Si", "Si", "Si", "Si", "Si", "Si", "Si", "Si", "Si", "Si", "Si", "Si", "Si", "Si", "Si", "Si", "Si", "Si", "Si", "Si", "Si", "Si", "Si", "Si", "Si", "Si", "Si", "Si", "Si", "La", "Si", "Si", "Si", "Si", "Ru", "Si", "Ru", "Ru", "Si", "Ru", "Ru", "Si", "Ru", "Ru", "Si", "Si", "Si", "Si", "Si", "La", "La", "La", "La", "Ru", "Ru", "Ru", "Ru", "La", "La", "La", "La", "Ru", "Ru", "Ru", "Ru", "Ru", "Ru", "Ru", "Ru", "Ru", "Ru", "Ru", "Ru", "La", "La", "La", "La", "Ru", "Ru", "Ru", "Ru", "La", "La", "La", "La", "Ru", "Ru", "Ru", "Ru", "Ru", "Ru", "Ru", "Ru", "Ru", "Ru", "Ru", "Ru"], "cartesian_positions_angstrom": [[-7.609, 4.329, -15.963], [-6.576, -0.568, -15.89], [-3.011, 2.974, -15.71], [-3.936, 7.618, -15.679], [-1.907, 5.438, -15.07], [-0.966, 0.364, -15.04], [-4.803, -2.623, -15.039], [-5.81, 2.27, -14.848], [-7.667, -3.361, -14.747], [-8.601, 1.395, -14.626], [-3.79, 0.307, -14.333], [-5.179, 5.171, -13.892], [-7.138, -5.883, -13.289], [-5.669, -1.782, -12.971], [-1.467, -1.017, -12.939], [-2.14, 4.448, -12.894], [-6.191, 1.231, -12.705], [-2.763, 6.739, -12.408], [-1.385, 1.476, -12.206], [-7.768, -1.101, -12.174], [-3.522, -2.157, -12.101], [-7.285, 3.312, -12.069], [-6.376, -3.922, -11.899], [-8.629, 1.265, -11.571], [-2.947, 0.066, -11.318], [-6.254, 5.21, -10.999], [-0.766, 3.475, -10.945], [-5.193, -0.089, -10.922], [-3.873, 3.123, -10.796], [-7.323, -5.942, -10.74], [-4.216, 6.473, -10.597], [-5.338, -2.413, -10.384], [-6.51, 1.976, -10.256], [-7.454, -0.176, -10.063], [-4.003, 0.015, -8.562], [-1.774, 3.369, -8.458], [-7.68, -6.557, -8.412], [-5.847, 3.213, -8.243], [-3.889, 6.656, -8.26], [-5.653, -3.228, -8.186], [-7.76, -0.039, -7.857], [-1.992, 1.138, -7.636], [-3.805, 4.4, -7.548], [-7.686, 4.49, -7.502], [-1.997, 7.852, -7.492], [-3.784, -2.104, -7.437], [-7.658, -2.287, -7.387], [-5.759, 1.059, -7.36], [-7.693, -2.221, -5.104], [-1.923, 7.773, -5.104], [-5.77, 1.11, -5.104], [-7.693, 4.442, -5.104], [-1.923, 1.11, -5.104], [-3.846, 4.442, -5.104], [-3.846, -2.221, -5.104], [-5.77, -1.11, -4.318], [-7.693, 2.221, -4.318], [-3.846, 2.221, -4.318], [-5.77, 5.552, -4.318], [-7.693, -4.442, -4.318], [-1.923, 5.552, -4.318], [-1.923, -1.11, -4.318], [-5.77, -1.11, -1.963], [-7.693, 2.221, -1.963], [-3.846, 2.221, -1.963], [-5.77, 5.552, -1.963], [-7.693, -4.442, -1.963], [-1.923, 5.552, -1.963], [-1.923, -1.11, -1.963], [-3.846, 0.0, -1.178], [-5.77, 3.331, -1.178], [-1.923, 3.331, -1.178], [-3.846, 6.662, -1.178], [-5.77, -3.331, -1.178], [-7.693, 0.0, -1.178], [-1.923, 9.993, -1.178], [-3.846, 0.0, 1.178], [-5.77, 3.331, 1.178], [-1.923, 3.331, 1.178], [-3.846, 6.662, 1.178], [-5.77, -3.331, 1.178], [-7.693, 0.0, 1.178], [-1.923, 9.993, 1.178], [-1.923, 1.11, 1.963], [-3.846, 4.442, 1.963], [-7.693, -2.221, 1.963], [-1.923, 7.773, 1.963], [-3.846, -2.221, 1.963], [-5.77, 1.11, 1.963], [-7.693, 4.442, 1.963], [-1.923, 1.11, 4.318], [-3.846, 4.442, 4.318], [-7.693, -2.221, 4.318], [-1.923, 7.773, 4.318], [-3.846, -2.221, 4.318], [-5.77, 1.11, 4.318], [-7.693, 4.442, 4.318], [-7.693, -4.442, 5.104], [-1.923, 5.552, 5.104], [-5.77, -1.11, 5.104], [-7.693, 2.221, 5.104], [-1.923, -1.11, 5.104], [-3.846, 2.221, 5.104], [-5.77, 5.552, 5.104], [-7.733, 2.189, 7.39], [-5.881, -1.062, 7.447], [-1.828, 5.518, 7.458], [-7.733, -4.402, 7.47], [-1.889, -1.168, 7.48], [-3.815, 2.215, 7.498], [-5.757, 5.603, 7.491], [-7.666, -6.624, 8.18], [-5.879, 3.357, 8.196], [-3.88, -0.155, 8.208], [-5.804, -3.269, 8.219], [-3.718, 6.569, 8.322], [-7.727, 0.09, 8.475], [-1.869, 3.373, 8.508], [-6.763, 3.176, 10.47], [-9.117, 3.169, 10.476], [-4.158, 2.002, 10.424], [-3.659, 5.329, 10.454], [-3.954, -0.958, 10.519], [-5.68, -3.035, 10.567], [-2.541, 7.625, 10.622], [-7.814, 0.966, 10.859], [-7.913, -1.463, 10.906], [-1.901, 3.636, 10.948], [-1.754, -0.446, 11.256], [-0.66, 1.745, 11.509], [-5.276, 6.976, 11.635], [-5.88, -5.032, 11.793], [-5.428, 4.489, 11.954], [-5.818, -1.097, 12.061], [-2.358, 6.123, 12.378], [-6.067, 1.304, 12.678], [-3.263, 3.908, 12.968], [-3.623, 8.049, 13.106], [-7.876, -0.134, 13.044], [-5.228, -3.16, 13.1], [-8.713, 2.836, 13.64], [-3.155, 0.713, 13.462], [-8.029, -2.952, 14.04], [-4.839, 5.843, 14.754], [-6.638, 0.38, 14.95], [-5.682, -4.538, 15.007], [-2.881, 3.435, 15.287], [-1.879, -1.262, 15.364], [-5.547, 2.842, 15.556], [-4.797, -1.557, 15.718], [-1.855, 6.497, 15.731], [-0.955, 1.148, 15.979], [-7.15, -1.102, 17.543], [-3.31, 2.194, 17.673], [-8.015, 3.867, 17.409], [-4.293, 7.247, 17.684], [-5.238, 0.601, 17.738], [-1.35, 3.892, 17.521], [-6.183, 5.58, 17.565], [-2.283, 8.843, 17.745], [-7.605, 1.42, 17.372], [-3.78, 4.71, 17.66], [-6.64, -3.566, 17.342], [-2.845, -0.292, 17.848], [-5.796, 3.062, 19.376], [-1.796, 6.378, 19.38], [-4.826, -1.95, 19.442], [-0.767, 1.456, 19.407], [-7.637, -2.462, 20.038], [-3.757, 0.83, 20.144], [-8.601, 2.558, 20.083], [-4.724, 5.806, 20.063], [-6.705, 0.326, 20.736], [-2.834, 3.58, 20.588], [-5.669, -4.676, 20.715], [-1.804, -1.397, 20.676], [-8.083, -3.86, 22.472], [-4.251, -0.561, 22.468], [-9.019, 1.144, 22.536], [-5.24, 4.434, 22.494], [-6.18, -2.17, 22.596], [-2.294, 1.101, 22.426], [-7.137, 2.824, 22.675], [-3.264, 6.084, 22.413], [-8.604, -1.382, 22.473], [-4.774, 1.915, 22.544], [-7.585, -6.316, 22.507], [-3.745, -3.033, 22.477]]}, "structure_relaxed_in_r2scan": {"lattice_angstrom": [[-1.923, 9.993, 0.0], [-7.693, -6.662, 0.0], [-2.894, -7.394, 40.179]], "species": ["La", "La", "La", "La", "Ru", "Ru", "Ru", "Ru", "La", "La", "La", "La", "Si", "Si", "Si", "Si", "Si", "Ru", "Ru", "Ru", "Ru", "Ru", "Ru", "Si", "Si", "Si", "Si", "Ru", "La", "Si", "Si", "Si", "Si", "Si", "Si", "Si", "Si", "Si", "Si", "Si", "Si", "Si", "Si", "Si", "Si", "Si", "Si", "Si", "Si", "Si", "Si", "Si", "Si", "Si", "Si", "Si", "Si", "Si", "Si", "Si", "Si", "Si", "Si", "Si", "Si", "Si", "Si", "Si", "Si", "Si", "Si", "Si", "Si", "Si", "Si", "Si", "Si", "Si", "Si", "Si", "Si", "Si", "Si", "Si", "Si", "Si", "Si", "Si", "Si", "Si", "Si", "Si", "Si", "Si", "Si", "Si", "Si", "Si", "Si", "Si", "Si", "Si", "Si", "Si", "Si", "Si", "Si", "Si", "Si", "Si", "Si", "Si", "Si", "Si", "Si", "Si", "Si", "Si", "Si", "Si", "La", "Si", "Si", "Si", "Si", "Ru", "Si", "Ru", "Ru", "Si", "Ru", "Ru", "Si", "Ru", "Ru", "Si", "Si", "Si", "Si", "Si", "La", "La", "La", "La", "Ru", "Ru", "Ru", "Ru", "La", "La", "La", "La", "Ru", "Ru", "Ru", "Ru", "Ru", "Ru", "Ru", "Ru", "Ru", "Ru", "Ru", "Ru", "La", "La", "La", "La", "Ru", "Ru", "Ru", "Ru", "La", "La", "La", "La", "Ru", "Ru", "Ru", "Ru", "Ru", "Ru", "Ru", "Ru", "Ru", "Ru", "Ru", "Ru"], "cartesian_positions_angstrom": [[-7.666, 4.285, -16.051], [-6.641, -0.65, -16.039], [-2.956, 2.848, -15.794], [-3.957, 7.594, -15.748], [-2.007, 5.4, -15.112], [-0.987, 0.27, -15.029], [-4.807, -2.665, -15.051], [-5.808, 2.206, -14.989], [-7.667, -3.395, -14.825], [-8.567, 1.358, -14.698], [-3.861, 0.216, -14.333], [-5.111, 5.062, -14.025], [-7.206, -5.936, -13.293], [-5.744, -1.837, -13.015], [-1.495, -1.102, -12.94], [-2.135, 4.38, -12.943], [-6.08, 1.404, -12.752], [-2.747, 6.67, -12.394], [-1.422, 1.424, -12.191], [-7.816, -1.237, -12.088], [-3.599, -2.25, -12.078], [-7.316, 3.327, -12.083], [-6.385, -3.968, -11.884], [-8.634, 1.222, -11.629], [-2.973, -0.009, -11.318], [-6.184, 5.255, -11.107], [-0.784, 3.397, -10.907], [-5.234, -0.062, -10.979], [-3.874, 3.074, -10.742], [-7.349, -5.946, -10.742], [-4.186, 6.507, -10.574], [-5.472, -2.37, -10.408], [-6.579, 1.985, -10.292], [-7.443, -0.188, -10.073], [-4.009, -0.0, -8.572], [-1.77, 3.346, -8.428], [-7.678, -6.573, -8.418], [-5.867, 3.226, -8.254], [-3.89, 6.649, -8.254], [-5.671, -3.217, -8.205], [-7.757, -0.023, -7.866], [-1.994, 1.102, -7.632], [-3.807, 4.396, -7.544], [-7.705, 4.496, -7.492], [-1.997, 7.851, -7.486], [-3.794, -2.113, -7.441], [-7.656, -2.273, -7.383], [-5.748, 1.069, -7.373], [-7.693, -2.221, -5.104], [-1.923, 7.773, -5.104], [-5.77, 1.11, -5.104], [-7.693, 4.442, -5.104], [-1.923, 1.11, -5.104], [-3.846, 4.442, -5.104], [-3.846, -2.221, -5.104], [-5.77, -1.11, -4.318], [-7.693, 2.221, -4.318], [-3.846, 2.221, -4.318], [-5.77, 5.552, -4.318], [-7.693, -4.442, -4.318], [-1.923, 5.552, -4.318], [-1.923, -1.11, -4.318], [-5.77, -1.11, -1.963], [-7.693, 2.221, -1.963], [-3.846, 2.221, -1.963], [-5.77, 5.552, -1.963], [-7.693, -4.442, -1.963], [-1.923, 5.552, -1.963], [-1.923, -1.11, -1.963], [-3.846, 0.0, -1.178], [-5.77, 3.331, -1.178], [-1.923, 3.331, -1.178], [-3.846, 6.662, -1.178], [-5.77, -3.331, -1.178], [-7.693, 0.0, -1.178], [-1.923, 9.993, -1.178], [-3.846, 0.0, 1.178], [-5.77, 3.331, 1.178], [-1.923, 3.331, 1.178], [-3.846, 6.662, 1.178], [-5.77, -3.331, 1.178], [-7.693, 0.0, 1.178], [-1.923, 9.993, 1.178], [-1.923, 1.11, 1.963], [-3.846, 4.442, 1.963], [-7.693, -2.221, 1.963], [-1.923, 7.773, 1.963], [-3.846, -2.221, 1.963], [-5.77, 1.11, 1.963], [-7.693, 4.442, 1.963], [-1.923, 1.11, 4.318], [-3.846, 4.442, 4.318], [-7.693, -2.221, 4.318], [-1.923, 7.773, 4.318], [-3.846, -2.221, 4.318], [-5.77, 1.11, 4.318], [-7.693, 4.442, 4.318], [-7.693, -4.442, 5.104], [-1.923, 5.552, 5.104], [-5.77, -1.11, 5.104], [-7.693, 2.221, 5.104], [-1.923, -1.11, 5.104], [-3.846, 2.221, 5.104], [-5.77, 5.552, 5.104], [-7.703, 2.188, 7.39], [-5.892, -1.063, 7.462], [-1.836, 5.538, 7.459], [-7.743, -4.394, 7.467], [-1.882, -1.159, 7.467], [-3.84, 2.225, 7.503], [-5.747, 5.604, 7.497], [-7.657, -6.626, 8.122], [-5.879, 3.371, 8.262], [-3.872, -0.148, 8.204], [-5.801, -3.282, 8.224], [-3.713, 6.61, 8.332], [-7.729, 0.097, 8.483], [-1.899, 3.378, 8.468], [-6.804, 3.113, 10.562], [-9.189, 3.186, 10.421], [-4.153, 1.946, 10.495], [-3.83, 5.367, 10.504], [-4.012, -1.045, 10.48], [-5.75, -3.081, 10.574], [-2.6, 7.606, 10.558], [-7.89, 0.933, 10.861], [-7.985, -1.488, 10.922], [-2.041, 3.696, 10.892], [-1.848, -0.47, 11.251], [-0.778, 1.757, 11.449], [-5.354, 6.945, 11.635], [-6.023, -5.083, 11.848], [-5.581, 4.392, 12.134], [-5.886, -1.085, 12.032], [-2.439, 6.122, 12.353], [-6.152, 1.286, 12.718], [-3.374, 3.933, 13.018], [-3.694, 8.039, 13.095], [-7.954, -0.163, 13.072], [-5.304, -3.167, 13.104], [-8.759, 2.765, 13.608], [-3.383, 0.553, 13.722], [-8.139, -2.974, 13.962], [-4.883, 5.912, 14.786], [-6.792, 0.47, 15.012], [-5.748, -4.536, 15.022], [-2.873, 3.408, 15.303], [-1.992, -1.285, 15.365], [-5.622, 2.966, 15.584], [-5.087, -1.691, 15.924], [-1.961, 6.493, 15.755], [-0.836, 1.159, 16.016], [-7.376, -1.007, 17.633], [-3.255, 2.154, 17.624], [-7.978, 3.857, 17.502], [-4.457, 7.275, 17.745], [-5.31, 0.715, 17.681], [-1.406, 3.867, 17.569], [-6.259, 5.633, 17.61], [-2.36, 8.824, 17.759], [-7.661, 1.418, 17.42], [-3.8, 4.756, 17.633], [-6.794, -3.636, 17.586], [-2.94, -0.294, 17.747], [-5.756, 3.101, 19.349], [-1.926, 6.397, 19.406], [-4.933, -1.874, 19.486], [-0.874, 1.372, 19.452], [-7.696, -2.458, 20.124], [-3.833, 0.846, 20.185], [-8.646, 2.563, 20.158], [-4.79, 5.861, 20.127], [-6.808, 0.376, 20.813], [-2.861, 3.565, 20.638], [-5.745, -4.654, 20.796], [-1.888, -1.381, 20.724], [-8.159, -3.878, 22.604], [-4.372, -0.552, 22.532], [-9.118, 1.134, 22.619], [-5.327, 4.428, 22.519], [-6.296, -2.126, 22.67], [-2.367, 1.078, 22.489], [-7.212, 2.86, 22.747], [-3.333, 6.047, 22.444], [-8.695, -1.384, 22.584], [-4.898, 1.896, 22.559], [-7.636, -6.313, 22.598], [-3.82, -2.994, 22.502]]}}, {"contact_face": "(111)", "contact_strains_percent": [-6.2, -6.2], "area_angstrom2": 89.7, "formula": "La27Ru43Si105", "electron_barrier_eV": 0.55, "hole_barrier_eV": 0.57, "interface_energy_J_per_m2": -1.44, "depth_of_the_deepest_atom_whose_bonding_differs_from_the_bulks_angstrom": 3.9, "k_mesh": [4, 4, 1], "largest_force_eV_per_angstrom": 0.103, "relaxation_settled": true, "thickest_mixed_layer_angstrom": 5.1, "contact_atoms": 70, "contact_atoms_over_3.6_angstrom_from_the_semiconductors": 30, "structure_from_the_learned_potential": {"lattice_angstrom": [[-1.923, 9.993, 0.0], [-7.693, -6.662, 0.0], [-2.712, -2.939, 38.813]], "species": ["La", "La", "La", "La", "Ru", "Ru", "Ru", "Ru", "La", "La", "La", "La", "Si", "Si", "Si", "Si", "Si", "Si", "Si", "Ru", "Ru", "Ru", "Ru", "Si", "Ru", "Si", "La", "Si", "Ru", "Si", "Si", "La", "Ru", "Si", "Si", "Si", "Si", "Si", "Si", "Si", "Si", "Si", "Si", "Si", "Si", "Si", "Si", "Si", "Si", "Si", "Si", "Si", "Si", "Si", "Si", "Si", "Si", "Si", "Si", "Si", "Si", "Si", "Si", "Si", "Si", "Si", "Si", "Si", "Si", "Si", "Si", "Si", "Si", "Si", "Si", "Si", "Si", "Si", "Si", "Si", "Si", "Si", "Si", "Si", "Si", "Si", "Si", "Si", "Si", "Si", "Si", "Si", "Si", "Si", "Si", "Si", "Si", "Si", "Si", "Si", "Si", "Si", "Si", "Si", "Si", "Si", "Si", "Si", "Si", "Si", "Si", "Si", "Si", "Si", "Si", "Si", "Si", "Si", "Ru", "La", "Si", "Ru", "Ru", "La", "La", "Si", "Si", "La", "Si", "Si", "Ru", "Si", "Ru", "Si", "La", "Si", "La", "La", "La", "Ru", "Ru", "Ru", "Ru", "Ru", "La", "Ru", "Ru", "Ru", "Ru", "Ru", "La", "La", "La", "La", "Ru", "Ru", "Ru", "Ru", "Ru", "La", "La", "La", "La", "Ru", "Ru", "Ru", "Ru", "Ru", "Ru", "Ru", "Ru", "Ru", "Ru", "Ru", "Ru"], "cartesian_positions_angstrom": [[-0.939, -0.994, -16.092], [-6.345, 0.512, -16.116], [-5.871, -4.586, -15.953], [-2.188, 3.33, -15.836], [-4.22, 6.231, -15.02], [-3.316, 0.934, -15.387], [-7.279, -2.46, -14.849], [-7.932, 2.857, -14.422], [-1.32, 6.235, -14.524], [-4.163, -1.549, -14.485], [-5.366, 3.433, -14.546], [-0.91, 0.959, -13.387], [-6.125, -3.237, -12.95], [-3.402, 7.577, -13.014], [-6.992, 1.21, -13.044], [-3.977, 5.32, -12.788], [-3.765, 1.244, -13.094], [-8.421, -2.762, -12.498], [-7.76, 4.142, -12.322], [-6.818, -0.953, -12.108], [-3.018, 3.254, -12.087], [-9.053, 1.948, -11.88], [-5.387, 1.748, -11.495], [-4.992, 4.003, -10.91], [-6.931, -4.05, -10.89], [-1.611, -1.333, -10.962], [-3.94, -3.069, -10.777], [-0.141, 0.466, -10.423], [-2.911, 0.54, -10.858], [-1.598, 2.54, -10.367], [-7.4, 1.084, -10.389], [-2.013, 5.734, -10.34], [-7.212, 3.564, -10.132], [-5.128, -0.317, -10.564], [-3.784, 0.005, -8.457], [-5.98, -3.399, -8.517], [-5.72, 3.327, -8.262], [-3.924, 6.754, -8.272], [-9.571, 3.364, -8.132], [-7.657, 0.127, -8.17], [-1.898, 3.35, -8.142], [-1.927, 1.117, -7.424], [-3.984, -2.211, -7.542], [-3.845, 4.502, -7.486], [-7.64, 4.489, -7.476], [-1.97, 7.8, -7.437], [-5.659, 1.122, -7.438], [-7.677, -2.156, -7.471], [-7.693, -2.221, -5.104], [-1.923, 7.773, -5.104], [-5.77, 1.11, -5.104], [-7.693, 4.442, -5.104], [-1.923, 1.11, -5.104], [-3.846, 4.442, -5.104], [-3.846, -2.221, -5.104], [-5.77, -1.11, -4.318], [-7.693, 2.221, -4.318], [-3.846, 2.221, -4.318], [-5.77, 5.552, -4.318], [-7.693, -4.442, -4.318], [-1.923, 5.552, -4.318], [-1.923, -1.11, -4.318], [-5.77, -1.11, -1.963], [-7.693, 2.221, -1.963], [-3.846, 2.221, -1.963], [-5.77, 5.552, -1.963], [-7.693, -4.442, -1.963], [-1.923, 5.552, -1.963], [-1.923, -1.11, -1.963], [-3.846, 0.0, -1.178], [-5.77, 3.331, -1.178], [-1.923, 3.331, -1.178], [-3.846, 6.662, -1.178], [-5.77, -3.331, -1.178], [-7.693, 0.0, -1.178], [-1.923, 9.993, -1.178], [-3.846, 0.0, 1.178], [-5.77, 3.331, 1.178], [-1.923, 3.331, 1.178], [-3.846, 6.662, 1.178], [-5.77, -3.331, 1.178], [-7.693, 0.0, 1.178], [-1.923, 9.993, 1.178], [-1.923, 1.11, 1.963], [-3.846, 4.442, 1.963], [-7.693, -2.221, 1.963], [-1.923, 7.773, 1.963], [-3.846, -2.221, 1.963], [-5.77, 1.11, 1.963], [-7.693, 4.442, 1.963], [-1.923, 1.11, 4.318], [-3.846, 4.442, 4.318], [-7.693, -2.221, 4.318], [-1.923, 7.773, 4.318], [-3.846, -2.221, 4.318], [-5.77, 1.11, 4.318], [-7.693, 4.442, 4.318], [-7.693, -4.442, 5.104], [-1.923, 5.552, 5.104], [-5.77, -1.11, 5.104], [-7.693, 2.221, 5.104], [-1.923, -1.11, 5.104], [-3.846, 2.221, 5.104], [-5.77, 5.552, 5.104], [-7.598, -4.41, 7.471], [-7.773, 2.264, 7.403], [-1.95, -1.096, 7.451], [-1.915, 5.449, 7.497], [-3.777, 2.158, 7.477], [-5.73, 5.614, 7.501], [-5.781, -1.015, 7.464], [-5.776, 3.269, 8.088], [-0.059, 0.02, 8.266], [-7.766, 0.073, 8.257], [-5.757, -3.162, 8.38], [-1.822, 3.15, 8.508], [-3.846, -0.063, 8.367], [-3.72, 6.703, 8.297], [-3.843, 4.389, 8.941], [-7.516, 4.542, 10.211], [-8.123, 1.323, 10.298], [-0.204, -0.289, 10.585], [-2.055, 2.69, 10.825], [-3.392, -2.288, 10.697], [-5.014, 1.561, 10.676], [-2.363, 0.384, 11.309], [-2.437, 7.485, 11.464], [-7.937, -1.684, 11.196], [-3.642, 4.378, 11.292], [-0.375, 1.323, 12.411], [-1.292, -0.913, 13.144], [-5.521, 4.145, 12.85], [-0.621, 3.586, 13.188], [-5.381, -0.401, 13.228], [-7.98, 2.221, 13.18], [-3.356, -1.624, 14.025], [-3.14, 5.955, 13.982], [-2.994, 1.872, 14.024], [-5.704, -3.547, 13.983], [-5.696, 1.898, 13.994], [-0.357, 0.974, 14.96], [-5.227, 4.504, 15.243], [-2.064, -0.843, 15.809], [-4.645, -0.223, 15.629], [-7.587, -0.297, 15.64], [-3.904, -3.148, 15.932], [-0.941, 3.537, 15.73], [-3.158, 3.895, 16.422], [-5.001, 2.12, 16.573], [-1.703, 8.054, 15.756], [-2.199, 1.288, 17.721], [-5.828, -1.798, 18.018], [-3.366, 6.541, 17.582], [-7.566, 3.277, 16.459], [-8.715, 5.9, 16.942], [-8.279, 0.407, 18.766], [-4.043, 3.423, 18.776], [-7.028, -4.726, 19.219], [-3.225, -1.321, 18.234], [-1.896, 9.198, 19.201], [-6.138, 5.158, 18.812], [-1.186, 4.303, 19.136], [-5.622, 1.098, 19.304], [-7.148, -0.784, 21.144], [-3.246, 2.374, 21.049], [-7.999, 4.153, 21.464], [-4.217, 7.429, 20.369], [-7.647, 1.688, 21.527], [-3.75, 4.974, 20.816], [-6.438, -3.304, 21.16], [-2.802, -0.01, 20.58], [-1.964, 6.729, 21.254], [-5.577, 3.305, 21.475], [-0.891, 1.577, 21.276], [-4.612, -1.762, 20.81]]}, "structure_relaxed_in_r2scan": {"lattice_angstrom": [[-1.923, 9.993, 0.0], [-7.693, -6.662, 0.0], [-2.856, -2.938, 38.768]], "species": ["La", "La", "La", "La", "Ru", "Ru", "Ru", "Ru", "La", "La", "La", "La", "Si", "Si", "Si", "Si", "Si", "Si", "Si", "Ru", "Ru", "Ru", "Ru", "Si", "Ru", "Si", "La", "Si", "Ru", "Si", "Si", "La", "Ru", "Si", "Si", "Si", "Si", "Si", "Si", "Si", "Si", "Si", "Si", "Si", "Si", "Si", "Si", "Si", "Si", "Si", "Si", "Si", "Si", "Si", "Si", "Si", "Si", "Si", "Si", "Si", "Si", "Si", "Si", "Si", "Si", "Si", "Si", "Si", "Si", "Si", "Si", "Si", "Si", "Si", "Si", "Si", "Si", "Si", "Si", "Si", "Si", "Si", "Si", "Si", "Si", "Si", "Si", "Si", "Si", "Si", "Si", "Si", "Si", "Si", "Si", "Si", "Si", "Si", "Si", "Si", "Si", "Si", "Si", "Si", "Si", "Si", "Si", "Si", "Si", "Si", "Si", "Si", "Si", "Si", "Si", "Si", "Si", "Si", "Ru", "La", "Si", "Ru", "Ru", "La", "La", "Si", "Si", "La", "Si", "Si", "Ru", "Si", "Ru", "Si", "La", "Si", "La", "La", "La", "Ru", "Ru", "Ru", "Ru", "Ru", "La", "Ru", "Ru", "Ru", "Ru", "Ru", "La", "La", "La", "La", "Ru", "Ru", "Ru", "Ru", "Ru", "La", "La", "La", "La", "Ru", "Ru", "Ru", "Ru", "Ru", "Ru", "Ru", "Ru", "Ru", "Ru", "Ru", "Ru"], "cartesian_positions_angstrom": [[-0.823, -1.098, -16.139], [-6.043, 0.476, -16.093], [-5.708, -4.643, -16.073], [-2.21, 3.402, -15.772], [-4.094, 6.189, -15.068], [-3.206, 0.894, -15.416], [-7.109, -2.568, -15.004], [-7.831, 2.749, -14.403], [-1.154, 6.278, -14.604], [-4.025, -1.656, -14.522], [-5.324, 3.392, -14.579], [-0.798, 0.911, -13.464], [-6.0, -3.39, -13.081], [-3.265, 7.51, -12.991], [-6.912, 1.09, -12.952], [-3.825, 5.278, -12.852], [-3.631, 1.234, -13.158], [-8.245, -2.782, -12.585], [-7.717, 4.139, -12.398], [-6.511, -1.107, -12.114], [-2.864, 3.239, -12.112], [-8.938, 1.958, -11.871], [-5.212, 1.691, -11.507], [-4.884, 3.994, -11.07], [-6.773, -4.046, -10.952], [-1.5, -1.338, -10.979], [-3.848, -3.131, -10.862], [0.024, 0.458, -10.404], [-2.772, 0.561, -10.932], [-1.433, 2.506, -10.405], [-7.253, 1.116, -10.394], [-1.834, 5.683, -10.377], [-7.022, 3.516, -10.27], [-4.955, -0.353, -10.491], [-3.848, -0.041, -8.369], [-5.953, -3.447, -8.544], [-5.719, 3.35, -8.261], [-3.873, 6.744, -8.335], [-9.568, 3.361, -8.123], [-7.614, 0.127, -8.186], [-1.874, 3.334, -8.187], [-1.924, 1.098, -7.452], [-3.964, -2.284, -7.546], [-3.824, 4.498, -7.508], [-7.644, 4.48, -7.444], [-1.938, 7.794, -7.453], [-5.663, 1.154, -7.415], [-7.632, -2.185, -7.481], [-7.693, -2.221, -5.104], [-1.923, 7.773, -5.104], [-5.77, 1.11, -5.104], [-7.693, 4.442, -5.104], [-1.923, 1.11, -5.104], [-3.846, 4.442, -5.104], [-3.846, -2.221, -5.104], [-5.77, -1.11, -4.318], [-7.693, 2.221, -4.318], [-3.846, 2.221, -4.318], [-5.77, 5.552, -4.318], [-7.693, -4.442, -4.318], [-1.923, 5.552, -4.318], [-1.923, -1.11, -4.318], [-5.77, -1.11, -1.963], [-7.693, 2.221, -1.963], [-3.846, 2.221, -1.963], [-5.77, 5.552, -1.963], [-7.693, -4.442, -1.963], [-1.923, 5.552, -1.963], [-1.923, -1.11, -1.963], [-3.846, 0.0, -1.178], [-5.77, 3.331, -1.178], [-1.923, 3.331, -1.178], [-3.846, 6.662, -1.178], [-5.77, -3.331, -1.178], [-7.693, 0.0, -1.178], [-1.923, 9.993, -1.178], [-3.846, 0.0, 1.178], [-5.77, 3.331, 1.178], [-1.923, 3.331, 1.178], [-3.846, 6.662, 1.178], [-5.77, -3.331, 1.178], [-7.693, 0.0, 1.178], [-1.923, 9.993, 1.178], [-1.923, 1.11, 1.963], [-3.846, 4.442, 1.963], [-7.693, -2.221, 1.963], [-1.923, 7.773, 1.963], [-3.846, -2.221, 1.963], [-5.77, 1.11, 1.963], [-7.693, 4.442, 1.963], [-1.923, 1.11, 4.318], [-3.846, 4.442, 4.318], [-7.693, -2.221, 4.318], [-1.923, 7.773, 4.318], [-3.846, -2.221, 4.318], [-5.77, 1.11, 4.318], [-7.693, 4.442, 4.318], [-7.693, -4.442, 5.104], [-1.923, 5.552, 5.104], [-5.77, -1.11, 5.104], [-7.693, 2.221, 5.104], [-1.923, -1.11, 5.104], [-3.846, 2.221, 5.104], [-5.77, 5.552, 5.104], [-7.624, -4.394, 7.442], [-7.786, 2.223, 7.387], [-1.935, -1.162, 7.48], [-1.954, 5.489, 7.51], [-3.8, 2.152, 7.45], [-5.717, 5.58, 7.515], [-5.769, -1.028, 7.462], [-5.798, 3.282, 7.994], [-0.033, 0.049, 8.184], [-7.772, 0.04, 8.239], [-5.745, -3.191, 8.346], [-1.851, 3.13, 8.482], [-3.826, -0.063, 8.319], [-3.547, 6.78, 8.706], [-3.858, 4.415, 8.863], [-7.406, 4.541, 10.218], [-8.194, 1.298, 10.29], [-0.187, -0.212, 10.515], [-2.111, 2.745, 10.797], [-3.677, -2.122, 10.723], [-5.071, 1.572, 10.565], [-2.382, 0.44, 11.208], [-2.649, 7.478, 11.164], [-8.056, -1.739, 11.021], [-3.77, 4.427, 11.231], [-0.446, 1.342, 12.373], [-1.388, -0.927, 12.985], [-5.556, 3.993, 12.829], [-0.683, 3.582, 13.195], [-5.448, -0.392, 13.147], [-8.147, 2.171, 13.141], [-3.424, -1.666, 13.963], [-3.234, 5.954, 13.878], [-3.062, 1.84, 13.974], [-5.763, -3.626, 13.874], [-5.768, 1.827, 14.057], [-0.402, 0.919, 14.842], [-5.277, 4.432, 15.197], [-2.038, -0.95, 15.698], [-4.713, -0.317, 15.548], [-7.681, -0.432, 15.545], [-3.917, -3.203, 15.852], [-0.979, 3.428, 15.686], [-3.19, 3.823, 16.401], [-4.95, 2.022, 16.512], [-1.704, 7.947, 15.824], [-2.217, 1.199, 17.692], [-5.881, -1.945, 17.935], [-3.415, 6.407, 17.54], [-7.474, 3.101, 16.63], [-8.534, 5.604, 16.547], [-8.32, 0.359, 18.636], [-3.965, 3.399, 18.815], [-6.98, -4.812, 18.922], [-3.235, -1.384, 18.139], [-2.023, 9.137, 19.195], [-6.095, 5.226, 19.09], [-1.183, 4.187, 19.09], [-5.555, 1.028, 19.322], [-7.115, -0.809, 21.028], [-3.133, 2.281, 21.146], [-8.035, 4.068, 21.413], [-4.221, 7.407, 20.386], [-7.702, 1.662, 21.441], [-3.599, 4.827, 20.912], [-6.401, -3.452, 21.059], [-2.971, -0.067, 20.681], [-1.956, 6.639, 21.044], [-5.525, 3.194, 21.425], [-0.808, 1.665, 21.145], [-4.68, -1.827, 20.773]]}}], "notes_on_the_results": {"notes": ["in all of its cells the two crystals have mixed, so the interface isn't abrupt: the barrier there is that of the mixed layer found, and not of the contact's own crystal and face, and the interface energy includes the heat of that reaction, as far as this thin cell and short search let it go", "the search could add or remove atoms at the chemical potentials given, as if from a reservoir, and the interface energy includes what that gained; had the two crystals been their only source, with pure elements left over, the same cells would give −1.52 J/m², or less if those elements reacted in turn", "the learned potential has this contact's own cell up to 5% from r²SCAN's, so its choice of cells, and the strain energy that the interface energy rests on, are less sure"]}, "run_times": ["structure search with the learned potential PET-MAD, 3 runs (175 to 225 atoms): 981 to 1,225 s each on 16 vCPUs (AMD EPYC).", "r²SCAN relaxation in our DFT code, 3 runs (175 to 225 atoms): 568 to 2,096 s each on 16 vCPUs (AMD EPYC).", "r²SCAN single point in our DFT code (225 atoms): 752 s on 60 vCPUs (AMD EPYC).", "r²SCAN single point in our DFT code (188 atoms): 150 s on 60 vCPUs (AMD EPYC).", "r²SCAN single point in our DFT code (175 atoms): 283 s on 16 vCPUs (AMD EPYC)."]}